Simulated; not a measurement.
{"series": "added Cl, on Mo(110), with half a layer of O in threefold hollows (2×1)", "what_changes": "the coverage", "about": "These values are gathered from the members' own records, and the series may have further members that aren't given here. A pair of members is compared in the methods that have both. The methods disagree on it if two put it in opposite orders, each by more than any stated margin, and it's otherwise too close to tell if one is within that margin. Signs are counted likewise. A percentage is null where the mean size is within the margin. Agreement between methods doesn't show that they're right.", "quantities": [{"quantity": "the mean energy of 1/2 Cl₂(g) → Cl(surface), in eV", "methods_and_checks": ["r²SCAN+rVV10, on the lowest structures that a search on learned potentials and DFT's relaxations found. A mean or a change counts from the starting surface. RPBE and rev-vdW-DF2 are single points on the r²SCAN+rVV10 structures and lattice, and of those only rev-vdW-DF2 has dispersion. The cell keeps the untreated lattice, so a modified layer can be strained. Energies have no zero-point, thermal or spin–orbit terms, and none is a barrier. Against measurements, r²SCAN+rVV10 overbound atoms on metals by a mean 12% of their bonds (28% for halogens), where RPBE erred by 5%, and its shifts of levels were off by 38%. Both missed our marks."], "members": [{"member": "3.6 per nm², or 1/4 for each (1×1) cell of the unreconstructed face", "note": "Back bonds broken in the cell: 4. Added atoms that lie beneath a neighbour: 0. The starting surface's adsorbed O counts among its own atoms, so an O's hop to another site also breaks back bonds. New bonds among the surface's own atoms: 5 Mo–O.", "r²SCAN+rVV10": -2.68, "RPBE": -1.9, "rev-vdW-DF2": -2.43}, {"member": "7.2 per nm², or 1/2 for each (1×1) cell of the unreconstructed face", "note": "Back bonds broken in the cell: 8. Added atoms that lie beneath a neighbour: 0. The starting surface's adsorbed O counts among its own atoms, so an O's hop to another site also breaks back bonds. New bonds among the surface's own atoms: 8 Mo–O.", "r²SCAN+rVV10": -2.23, "RPBE": -1.33, "rev-vdW-DF2": -2.0}, {"member": "10.7 per nm², or 3/4 for each (1×1) cell of the unreconstructed face", "note": "Back bonds broken in the cell: 22. Added atoms that lie beneath a neighbour: 2. The starting surface's adsorbed O counts among its own atoms, so an O's hop to another site also breaks back bonds. Atoms other than H, N, O, S and halogens that lie over 1.2 Å from the starting places that they best match: 3 Mo (up to 6.1 Å; 3 lifted by over 1.5 Å, and at most 4.7). New bonds among the surface's own atoms: 15 Mo–O and 1 Mo–Mo.", "r²SCAN+rVV10": -1.88, "RPBE": -1.2, "rev-vdW-DF2": -1.67}, {"member": "14.3 per nm², or 1 for each (1×1) cell of the unreconstructed face", "note": "Back bonds broken in the cell: 23. Added atoms that lie beneath a neighbour: 3. The starting surface's adsorbed O counts among its own atoms, so an O's hop to another site also breaks back bonds. Atoms other than H, N, O, S and halogens that lie over 1.2 Å from the starting places that they best match: 3 Mo (up to 7.0 Å; 3 lifted by over 1.5 Å, and at most 5.6). New bonds among the surface's own atoms: 12 Mo–O and 2 Mo–Mo.", "r²SCAN+rVV10": -1.74, "RPBE": -1.12, "rev-vdW-DF2": -1.54}], "agreement": {"margin": 0.03, "all methods": {"on_each_member's_sign": {"agree": 4, "disagree": 0}, "on_each_pair's_order": {"agree": 6, "disagree": 0}}, "RPBE against r²SCAN+rVV10": {"on_each_member's_sign": {"agree": 4, "disagree": 0}, "on_each_pair's_order": {"agree": 6, "disagree": 0}, "mean_difference": 0.745, "mean_absolute_difference_as_percent_of_the_mean_size": 34.9, "mean_absolute_difference_in_changes_between_members_as_percent_of_their_mean_size": 29.7}, "rev-vdW-DF2 against r²SCAN+rVV10": {"on_each_member's_sign": {"agree": 4, "disagree": 0}, "on_each_pair's_order": {"agree": 6, "disagree": 0}, "mean_difference": 0.222, "mean_absolute_difference_as_percent_of_the_mean_size": 10.4, "mean_absolute_difference_in_changes_between_members_as_percent_of_their_mean_size": 5.4}}}, {"quantity": "the change of the work function, in eV", "methods_and_checks": ["r²SCAN+rVV10, on the lowest structures that a search on learned potentials and DFT's relaxations found. A mean or a change counts from the starting surface. RPBE and rev-vdW-DF2 are single points on the r²SCAN+rVV10 structures and lattice, and of those only rev-vdW-DF2 has dispersion. The cell keeps the untreated lattice, so a modified layer can be strained. Energies have no zero-point, thermal or spin–orbit terms, and none is a barrier. Against measurements, r²SCAN+rVV10 overbound atoms on metals by a mean 12% of their bonds (28% for halogens), where RPBE erred by 5%, and its shifts of levels were off by 38%. Both missed our marks. A rebuilt layer's shift of levels depends on the structure that its search ended in, which all the methods share. In 76 such layers a second search moved it by a mean 22% (0.24 eV) in r²SCAN+rVV10, and by up to 2 eV, with a change of sign. It moved 78 plain overlayers' shifts by a mean 4%, and seven of those by 0.05 to 0.5 eV."], "members": [{"member": "3.6 per nm², or 1/4 for each (1×1) cell of the unreconstructed face", "r²SCAN+rVV10": 0.13, "RPBE": 0.13, "rev-vdW-DF2": 0.05}, {"member": "7.2 per nm², or 1/2 for each (1×1) cell of the unreconstructed face", "r²SCAN+rVV10": -0.06, "RPBE": -0.08, "rev-vdW-DF2": -0.17}, {"member": "10.7 per nm², or 3/4 for each (1×1) cell of the unreconstructed face", "r²SCAN+rVV10": 0.52, "RPBE": 0.55, "rev-vdW-DF2": 0.35}, {"member": "14.3 per nm², or 1 for each (1×1) cell of the unreconstructed face", "r²SCAN+rVV10": 1.19, "RPBE": 1.06, "rev-vdW-DF2": 0.81}], "agreement": {"margin": 0.03, "all methods": {"on_each_member's_sign": {"agree": 4, "disagree": 0}, "on_each_pair's_order": {"agree": 6, "disagree": 0}}, "RPBE against r²SCAN+rVV10": {"on_each_member's_sign": {"agree": 4, "disagree": 0}, "on_each_pair's_order": {"agree": 6, "disagree": 0}, "mean_difference": -0.03, "mean_absolute_difference_as_percent_of_the_mean_size": 9.5, "mean_absolute_difference_in_changes_between_members_as_percent_of_their_mean_size": 12.1}, "rev-vdW-DF2 against r²SCAN+rVV10": {"on_each_member's_sign": {"agree": 4, "disagree": 0}, "on_each_pair's_order": {"agree": 6, "disagree": 0}, "mean_difference": -0.185, "mean_absolute_difference_as_percent_of_the_mean_size": 38.9, "mean_absolute_difference_in_changes_between_members_as_percent_of_their_mean_size": 23.2}}}, {"quantity": "the energy to take off Mo(g), in eV", "methods_and_checks": ["r²SCAN+rVV10. Each value is one local removal from the lowest structure that a search found, with ligands from within 5 Å. What stays behind was only relaxed, so a value is an upper bound, and can jump by several eV between members with the atom that was within reach and how well its hole heals. All the methods share those structures, so their agreement doesn't make such a jump a trend in etching. None has been checked against a measurement. RPBE and rev-vdW-DF2 are single points on the r²SCAN+rVV10 structures and lattice, and of those only rev-vdW-DF2 has dispersion. The cell keeps the untreated lattice, so a modified layer can be strained. Energies have no zero-point, thermal or spin–orbit terms, and none is a barrier."], "members": [{"member": "3.6 per nm², or 1/4 for each (1×1) cell of the unreconstructed face", "note": "Bonds cut: 6 Mo–Mo, 2 Mo–O and 1 Mo–Cl.", "r²SCAN+rVV10": 6.75, "RPBE": 6.14, "rev-vdW-DF2": 7.41}, {"member": "7.2 per nm², or 1/2 for each (1×1) cell of the unreconstructed face", "note": "Bonds cut: 6 Mo–Mo, 1 Mo–O and 2 Mo–Cl.", "r²SCAN+rVV10": 6.34, "RPBE": 5.92, "rev-vdW-DF2": 7.12}], "agreement": {"margin": 0.03, "all methods": {"on_each_member's_sign": {"agree": 2, "disagree": 0}, "on_each_pair's_order": {"agree": 1, "disagree": 0}}, "RPBE against r²SCAN+rVV10": {"on_each_member's_sign": {"agree": 2, "disagree": 0}, "on_each_pair's_order": {"agree": 1, "disagree": 0}, "mean_difference": -0.515, "mean_absolute_difference_as_percent_of_the_mean_size": 7.9, "mean_absolute_difference_in_changes_between_members_as_percent_of_their_mean_size": 46.3}, "rev-vdW-DF2 against r²SCAN+rVV10": {"on_each_member's_sign": {"agree": 2, "disagree": 0}, "on_each_pair's_order": {"agree": 1, "disagree": 0}, "mean_difference": 0.72, "mean_absolute_difference_as_percent_of_the_mean_size": 11.0, "mean_absolute_difference_in_changes_between_members_as_percent_of_their_mean_size": 29.3}}}, {"quantity": "the energy to take off MoO₂Cl₂(g), in eV", "methods_and_checks": ["r²SCAN+rVV10. Each value is one local removal from the lowest structure that a search found, with ligands from within 5 Å. What stays behind was only relaxed, so a value is an upper bound, and can jump by several eV between members with the atom that was within reach and how well its hole heals. All the methods share those structures, so their agreement doesn't make such a jump a trend in etching. None has been checked against a measurement. RPBE and rev-vdW-DF2 are single points on the r²SCAN+rVV10 structures and lattice, and of those only rev-vdW-DF2 has dispersion. The cell keeps the untreated lattice, so a modified layer can be strained. Energies have no zero-point, thermal or spin–orbit terms, and none is a barrier."], "members": [{"member": "3.6 per nm², or 1/4 for each (1×1) cell of the unreconstructed face", "note": "Bonds cut: 4 Mo–O, 6 Mo–Cl and 6 Mo–Mo. It had 2 of its 4 ligands, and took 2 from other atoms.", "r²SCAN+rVV10": 7.88, "RPBE": 4.51, "rev-vdW-DF2": 7.05}, {"member": "7.2 per nm², or 1/2 for each (1×1) cell of the unreconstructed face", "note": "Bonds cut: 4 Mo–O, 5 Mo–Cl and 6 Mo–Mo. It had 3 of its 4 ligands, and took 1 from other atoms.", "r²SCAN+rVV10": 3.97, "RPBE": 0.06, "rev-vdW-DF2": 3.29}, {"member": "10.7 per nm², or 3/4 for each (1×1) cell of the unreconstructed face", "note": "Bonds cut: 2 Mo–Mo, 4 Mo–Cl and 6 Mo–O. It had 2 of its 4 ligands, and took 2 from other atoms.", "r²SCAN+rVV10": 3.07, "RPBE": 1.58, "rev-vdW-DF2": 2.49}, {"member": "14.3 per nm², or 1 for each (1×1) cell of the unreconstructed face", "note": "Bonds cut: 6 Mo–O, 2 Mo–Mo and 3 Mo–Cl. It had 3 of its 4 ligands, and took 1 from other atoms.", "r²SCAN+rVV10": 3.14, "RPBE": 0.63, "rev-vdW-DF2": 2.78}], "agreement": {"margin": 0.03, "all methods": {"on_each_member's_sign": {"agree": 4, "disagree": 0}, "on_each_pair's_order": {"agree": 3, "disagree": 3}}, "RPBE against r²SCAN+rVV10": {"on_each_member's_sign": {"agree": 4, "disagree": 0}, "on_each_pair's_order": {"agree": 3, "disagree": 3}, "mean_difference": -2.82, "mean_absolute_difference_as_percent_of_the_mean_size": 62.5, "mean_absolute_difference_in_changes_between_members_as_percent_of_their_mean_size": 53.2}, "rev-vdW-DF2 against r²SCAN+rVV10": {"on_each_member's_sign": {"agree": 4, "disagree": 0}, "on_each_pair's_order": {"agree": 6, "disagree": 0}, "mean_difference": -0.613, "mean_absolute_difference_as_percent_of_the_mean_size": 13.6, "mean_absolute_difference_in_changes_between_members_as_percent_of_their_mean_size": 9.9}}}, {"quantity": "the energy to take off MoOCl₄(g), in eV", "methods_and_checks": ["r²SCAN+rVV10. Each value is one local removal from the lowest structure that a search found, with ligands from within 5 Å. What stays behind was only relaxed, so a value is an upper bound, and can jump by several eV between members with the atom that was within reach and how well its hole heals. All the methods share those structures, so their agreement doesn't make such a jump a trend in etching. None has been checked against a measurement. RPBE and rev-vdW-DF2 are single points on the r²SCAN+rVV10 structures and lattice, and of those only rev-vdW-DF2 has dispersion. The cell keeps the untreated lattice, so a modified layer can be strained. Energies have no zero-point, thermal or spin–orbit terms, and none is a barrier."], "members": [{"member": "7.2 per nm², or 1/2 for each (1×1) cell of the unreconstructed face", "note": "Bonds cut: 11 Mo–Cl, 6 Mo–Mo and 3 Mo–O. It had 2 of its 5 ligands, and took 3 from other atoms.", "r²SCAN+rVV10": 6.37, "RPBE": 1.99, "rev-vdW-DF2": 5.51}, {"member": "10.7 per nm², or 3/4 for each (1×1) cell of the unreconstructed face", "note": "Bonds cut: 2 Mo–Mo, 5 Mo–Cl and 3 Mo–O. It had 4 of its 5 ligands, but by the net change it left 1 of those behind, and took 2 from other atoms. With the rest in its lowest known form it would be 1.48 eV in r²SCAN+rVV10.", "r²SCAN+rVV10": 4.97, "RPBE": 1.89, "rev-vdW-DF2": 4.19}, {"member": "14.3 per nm², or 1 for each (1×1) cell of the unreconstructed face", "note": "Bonds cut: 3 Mo–O, 2 Mo–Mo and 4 Mo–Cl. It had 4 of its 5 ligands, and took 1 from other atoms.", "r²SCAN+rVV10": 3.06, "RPBE": 0.86, "rev-vdW-DF2": 2.37}], "agreement": {"margin": 0.03, "all methods": {"on_each_member's_sign": {"agree": 3, "disagree": 0}, "on_each_pair's_order": {"agree": 3, "disagree": 0}}, "RPBE against r²SCAN+rVV10": {"on_each_member's_sign": {"agree": 3, "disagree": 0}, "on_each_pair's_order": {"agree": 3, "disagree": 0}, "mean_difference": -3.22, "mean_absolute_difference_as_percent_of_the_mean_size": 67.1, "mean_absolute_difference_in_changes_between_members_as_percent_of_their_mean_size": 65.9}, "rev-vdW-DF2 against r²SCAN+rVV10": {"on_each_member's_sign": {"agree": 3, "disagree": 0}, "on_each_pair's_order": {"agree": 3, "disagree": 0}, "mean_difference": -0.777, "mean_absolute_difference_as_percent_of_the_mean_size": 16.2, "mean_absolute_difference_in_changes_between_members_as_percent_of_their_mean_size": 5.1}}}]}